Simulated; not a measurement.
{"formula": "ZnTe", "space_group": "F-43m", "property": "point defect", "of": {"defect": "interstitial H"}, "method": {"name": "HSE06 supercell at one k-point, with the atoms held where r²SCAN+rVV10 left them after a search in PBEsol, and corrected for its size", "program": "VASP 6.6.1, with our DFT code for the band gap and the permittivities, and pydefect 0.10.1 for the correction", "known_error": "Hydrogen's levels were 0.09 eV from measured ones on average in eight semiconductors."}, "notes": ["Charges from +1 to −1 were calculated, in a supercell of 54 atoms whose images lie 12.9 Å apart. There, at one mean-value k-point, away from Γ, VASP relaxed eleven defect structures with PBEsol, and then, with r²SCAN+rVV10, the best at each charge that the defect held. A relaxation stops, often at its first step in the second functional, once it is predicted to gain under 4 meV more in the first or 8 meV in the second, and that gain is counted. One that runs out of steps may have up to 50 meV left. The size correction (after Kumagai and Oba) uses a static permittivity of 10.3.", "Only the nearest neighbours are listed, so longer bonds may be left out.", "The remaining notes are on the crystal's structure and ground state.", "The gap in r²SCAN+rVV10 is typically 20 to 30% too narrow, by our tests.", "With spin–orbit coupling a gap in r²SCAN+rVV10 is usually too narrow, so it needn't be nearer the real one than the gap without."], "values": {"host_band_gap_eV": 2.32, "stable_charges": [1, -1], "transition_levels": [{"charges": "+1/-1", "above_valence_band_eV": 1.16, "below_conduction_band_eV": 1.16}]}, "structure": {"cell": {"a": 6.082}, "sites": [["Zn", "4a", 0, 0, 0], ["Te", "4c", 0.25, 0.25, 0.25]], "relaxed_in": "r²SCAN+rVV10", "starting_structure": "a calculated one from the Materials Project"}, "ground_state": {"method": "r²SCAN+rVV10", "program": "our DFT code", "energy_above_hull_meV_per_atom": 0, "magnetic_order": "none"}, "notes_on_the_results": {"notes": ["VASP then ran HSE06 on four of the defect's structures and on the perfect cell, with the atoms held. Those are the states that were stable in r²SCAN or might become so, and the hybrid hasn't tested any other charge. The valence-band top is the perfect cell's highest level, moved by r²SCAN's step from its k-point to the true top, and the gap of 2.3 eV is HSE06's by our DFT code. These values leave out spin–orbit coupling, which narrows the ground state's gap by 0.28 eV.", "As the Fermi level rises through the gap, the defect's charge goes from +1 to −1. (+1/−1) lies 1.16 eV above the valence-band top and 1.16 eV below the conduction-band bottom. It takes more than one electron at once (negative U), and there the charge 0 lies 0.47 eV higher.", "Counting from the valence-band top, the study from r²SCAN+rVV10's energies, in the same gap, has (+1/−1) at 1.02 eV.", "At a charge of +1, it has 1 Te at 1.69 Å and 1 Zn at 1.97 Å. At a charge of −1, it has 2 Zn at 1.65 to 1.75 Å, and 2 Zn atoms have moved 0.8 to 1.0 Å towards it.", "The remaining notes are on the crystal's structure and ground state.", "The crystal's relaxation began in space group P3_1 with 6 atoms in the primitive cell, and ended within 0.03 Å of the higher symmetry of space group F-43m."]}, "run_times": {"this_property": ["Our DFT code, r²SCAN single point, 2 runs (2 atoms): 4 s (6×6×6 k-mesh) and 6 s (9×9×9 k-mesh) on 4 vCPUs.", "Our DFT code, r²SCAN single point with band energies, 3 runs (2 atoms): from 5 s (7×7×7 k-mesh, bands at 4 k-points) to 7 s (6×6×6 k-mesh, bands at 45 k-points) on 4 vCPUs (AMD EPYC), summing to 18 s.", "Our DFT code, HSE06 single point with band energies (2 atoms, 6×6×6 k-mesh, bands at 3 k-points): 13 s on 16 vCPUs (AMD EPYC).", "Our DFT code, r²SCAN DFPT Γ-point phonons, permittivity and Born charges with their ground state (2 atoms, 7×7×7 k-mesh, further k-points of its own for the field's response): 16 s on 4 vCPUs (AMD EPYC).", "pydefect, finite-size charge corrections, 16 runs: 2 to 3 s each on 4 vCPUs, summing to 37 s.", "Its runs, timed or not, include those on the perfect crystal, and the semilocal search for the defect's structures."]}}